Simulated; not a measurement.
{"formula": "CaMn2O4", "space_group": "Pbcm", "property": "band gap and magnetic moments under pressure", "method": {"name": "r²SCAN+U (U = 1.7 eV on Mn), from cells of slightly less and more volume with the shape and atoms relaxed, at 0 K", "program": "dft", "known_error": "In our tests of r²SCAN on nine mostly stiff crystals without moments, the gap's dE/d ln V was on average 1.0 eV from the measured one and its dE/dP 7 meV per GPa, though a soft crystal's error per GPa can be many times that, and those tests say nothing of a magnet's slopes."}, "notes": ["The remaining notes are on the crystal's structure and ground state.", "In our tests on oxides, the gap in r²SCAN with a U missed measured ones by 0.5 eV on average, and was about as often too wide as too narrow.", "r²SCAN+U can choose the wrong magnetic order, or give one to a crystal that really has none."], "values": {"gap_slope_with_pressure_meV_per_GPa": -39.8, "gap_slope_with_log_volume_eV": 4.92, "least_direct_gap_slope_with_log_volume_eV": 4.92, "log_moment_slope_with_log_volume": 0.18, "hydrostatic_bulk_modulus_GPa": 124}, "structure": {"cell": {"a": 3.162, "b": 9.994, "c": 9.696}, "sites": [["Ca", "4d", 0.1815, 0.1478, 0.25], ["Mn", "8e", 0.2984, 0.6126, 0.5684], ["O", "4c", 0.093, 0.25, 0], ["O", "4d", 0.3099, 0.8152, 0.25], ["O", "8e", 0.3015, 0.5275, 0.1079]], "relaxed_in": "r²SCAN+U (U = 1.7 eV on Mn)", "starting_structure": "a measured one from the Crystallography Open Database"}, "ground_state": {"method": "r²SCAN+U", "program": "dft", "energy_above_hull_meV_per_atom": 0, "band_gap_eV": 2.26, "magnetic_order": "antiferromagnetic"}, "notes_on_the_results": {"notes": ["With 2% less and more volume (steps of 0.02 in ln V), and the shape and atoms relaxed, in the same magnetic order, the pressure changes by +2.65 and −2.30 GPa, which is a bulk modulus of 124 GPa. Each 1% of volume changes a by 0.47%, b by 0.35% and c by 0.18%.", "The r²SCAN+U gap changes by −97 meV when squeezed and by +99 meV when stretched, so dE/d ln V is 4.92 eV and dE/dP is −39.8 meV per GPa.", "The gap stays direct, so the least direct gap has nearly the same slope.", "The integral of the spin density's size, which is 1.16 μB per atom, changes by −0.37% when squeezed and by +0.35% when stretched, so d ln m/d ln V is 0.18."]}, "run_times": {"this_property": ["r²SCAN+U relaxation in a fixed cell, 6 runs (56 atoms, 72 k-points, spin-polarised): from 55 s (1 step) to 93 s (4 steps) on 16 vCPUs (AMD EPYC), summing to 7.7 min.", "r²SCAN+U single point with band energies, 3 runs (56 atoms, 72 k-points, bands at 68 k-points, spin-polarised): 2.0 to 2.5 min each on 16 vCPUs (AMD EPYC), summing to 7.0 min.", "Together these used 3.9 vCPU-hours."]}}